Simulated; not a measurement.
{"subject": "A step of wet etching: the Zr–O bond of Zr(OH)₃–OZr(OH)₃, attacked in water by HF₂⁻, with 4 further water molecules", "context": "The cluster is a free molecule that stands for one site of ZrO₂, with no lattice to hold it. A metal starts with at most four neighbours here, fewer than it has in many solids, and so may react far more easily than its film. Its levels include its uptake of water, which is taken to be fast, so they aren't like for like with a nonmetal's. It can take up only the case's own few waters, which it shares with any second metal, so it may still have too few. The etchant is met in buffered and dilute HF. Clusters and etchants are crossed systematically, so this needn't be a workable etch, and one step's rate isn't a film's etch rate.", "cluster_smiles": "[OH][Zr]([OH])([OH])[O:2][Zr:1]([OH])([OH])[OH]", "etchant_smiles": "[F-:3].F", "numbered_atoms": "1 is the centre, 2 leaves it, and 3 or an atom like it attacks. Protons on N, O, S and halogens are free to move, so the names are of the starting forms.", "total_charge": -1, "method": {"search": "A learned potential (OrbMol-v2), with a correction for the solvent that we fitted to DFT, searched at random for the complexes, intermediates and saddles, with protons passing directly or by way of the other molecules. It kept only paths on which the named etchant breaks the named bond, though a water may bind the centre too, and which leave the cluster's other bonds whole. So an attack by another of the molecules, on another bond or on a capping group may be faster. It also left out structures with a further bridge to a metal, which can be much lower. Most of that search ran on a quicker network that we taught to copy the potential, which then refined the lowest. A second search tried more of the waters on each metal, and other ways of sharing them and their protons, at the minima and saddles of the likelier paths, and a third did so again at those that then seemed to decide the barrier. DFT converged those that seemed clearly lower, and ωB97M-V chose among them. B3LYP-D4 binds each of a metal's ligands about 10 kJ/mol more weakly than ωB97M-V. That, and its liking for H₃O⁺, were then allowed for in choosing those forms, the paths and the side wells. All structures are closed shells, so no path by way of radicals, or of the solid's own electrons and holes, was searched.", "structures_and_vibrations": "B3LYP-D4 in PySCF, in a C-PCM continuum of water with SMD's radii (but at least 2 Å for metals), then converged the lowest candidates, followed each saddle downhill to both its ends by relaxations in short steps, and gave the vibrations, by differences of its forces. Its basis is def2-SVP on H to F, and def2-TZVP on heavier atoms without the main groups' f functions, with diffuse functions on N, chalcogens and halogens. Every structure, vibration and energy here is from DFT or beyond. ", "energies": "Final energies are single points by PySCF, in the def2-TZVPD basis with density fitting, in SMD's continuum of water at 25 °C, with SMD18's radii for Br and I and at least 2 Å for each metal. Elements past Kr have def2's scalar-relativistic core potentials, and there is no other relativity, no spin–orbit coupling and no counterpoise correction. The second continuum is C-PCM, with 1.2 times the van der Waals radii (1.32 Å for H, and at least 2.4 Å for metals) and no surface tensions. The values in a vacuum are on the same structures. There most ions with two or more negative charges don't bind their last electrons, which only the basis holds in. CCSD(T) is a composite estimate of its basis limit in a vacuum, with ωB97M-V's solvation energy added: Hartree–Fock in quadruple zeta, MP2's correlation extrapolated from triple and quadruple zeta (both by PySCF), and Psi4's DLPNO-CCSD(T) less its local MP2 in triple zeta, with its normal cut-offs, but for a tight one on pairs and looser ones on triples. The bases are jun-cc-pV(n+d)Z for H, B to F and Al to Cl, cc-pwCVnZ for the d block, and aug-cc-pwCVnZ less its highest diffuse shell for the heavier p block, with core potentials from Cu on. The d block's outer cores and the heavier p block's d shells are correlated, and other cores are frozen. On 14 small reactions of ours, the local approximation was 0.014 eV (0.6% of their mean size) from canonical CCSD(T) on average, and at most 0.04 eV (3%), and bound every complex a little too weakly.", "charges_and_bond_orders": "Charges, Wiberg's bond orders (both in intrinsic atomic orbitals) and frontier levels are ωB97M-V's in SMD. Atoms are numbered by their lines in that point's own structure, and angles are in degrees.", "free_energies": "A free energy adds to each method's energy the zero-point and thermal terms of a rigid rotor and harmonic oscillator, with Grimme's free-rotor entropy for soft modes, at 1 mol/L. Each state is the lowest arrangement that was found for it, with no symmetry number or entropy of conformers, so values are for one bond. Changes of conformer and of hydrogen bonds, the moves of protons away from an intermediate's centre or within the reactants' and products' complexes, and a metal's uptake of water are all taken to be fast.", "barriers_and_rates": "The barrier is the largest rise in free energy along the path, from the separate reactants, their complex, or any intermediate that is reached before that rise's top. B3LYP-D4, with estimated thermal terms, judges which minima off the path are so reached. But where such a minimum seemed deep enough to raise the barrier, and its way in lay within about 30 kJ/mol of that top, ωB97M-V at 25 °C settles it for all methods. Every method's barrier is along the path that is lowest by ωB97M-V, which needn't be its own lowest. Rates are Eyring's, with no tunnelling or recrossing. The continuum is that of pure water at 25 °C at every temperature, which is a rough stand-in for a hot or concentrated bath, and its own entropy is counted in the energy. Bringing molecules together costs a gas's entropy here, so a barrier from the separate reactants probably grows too fast with temperature, by roughly 15 kJ/mol in 100 K, and these rates give no reliable activation energy."}, "known_errors": "These calculations missed their check against measurements, in every method. On 31 measured rates of molecules in water, ωB97M-V's barriers are 13 kJ/mol (17%) off on average, which is over a hundredfold in rate. It orders 49 of 53 clearly different pairs of molecules' rates rightly, but its differences are about as far off as the measured ones are large. Against 19 etch rates of Si, Ge and their compounds, each taken as one site's barrier, it's 27 kJ/mol (30%) off, and orders only 16 of 21 clear pairs rightly, so it doesn't predict selectivities. Its 22 activation energies are 30 kJ/mol (51%) too low on average. No molecule tested an oxidation, fluoride's attack on Si, or any bond of Si or Ge but Si–O, and nothing tested HfO₂, ZrO₂, a low-k film or any III–V compound but AlN. For metals, ωB97M-V's barriers are 15 kJ/mol (29%) too low on average for eight exchanges on dissolved Al and Ga. Against nine etch rates of metals' oxides they are 44 (54%) too low, and order only 8 of 14 clear pairs rightly. In our own tests, three new searches in place of the one, with an earlier and less thorough way of following them up, moved 102 barriers by 4 kJ/mol (6%) on average, 13 of them by over 10, and by at most 26. Converging and vibrating the structures again in a triple-zeta basis on every atom moved 21 smaller cases' barriers by 1.2 kJ/mol (1.4%) on average, and by at most 4. The forces leave out the grid's response. Adding it, on a finer grid, moved 34 structures' free energies by 0.3 kJ/mol on average (0.4% of a typical barrier), and by at most 3.", "separate_reactants": {"about": "The zero of every level is the cluster alone at 1 mol/L, and the etchant together with its waters at 1 mol/L, each in the continuum. Its metal has taken up no more water there, so the other levels include any that it then binds. The etchant's waters are arranged as in a further search, for forms with fewer hydrogen bonds, whose softer vibrations lower the free energy. ", "cluster": {"centre": "Zr6", "centre's_charge": 1.84, "centre's_neighbours": [{"atoms": "Zr6–O5", "group": "O(Zr), which leaves", "length_ang": 1.965, "bond_order": 0.93, "charge": -0.84, "hydrogen_bonds_accepted": 0}, {"atoms": "Zr6–O7", "group": "OH", "length_ang": 2.01, "bond_order": 0.8, "charge": -0.86, "hydrogen_bonds_accepted": 1, "angle_from_the_leaving_atom": 103}, {"atoms": "Zr6–O8", "group": "OH", "length_ang": 1.994, "bond_order": 0.86, "charge": -0.87, "hydrogen_bonds_accepted": 0, "angle_from_the_leaving_atom": 111}, {"atoms": "Zr6–O9", "group": "OH", "length_ang": 1.986, "bond_order": 0.89, "charge": -0.86, "hydrogen_bonds_accepted": 0, "angle_from_the_leaving_atom": 114}], "highest_filled_eV": -10.892, "lowest_empty_eV": 0.507}, "etchant_with_its_waters": {"molecules": "HF₂⁻ + 4 H₂O", "highest_filled_eV": -11.241, "imaginary_modes_counted_as_real_per_cm": ["29i", "7i"]}}, "mechanism": "binding first: the metal takes a new group, beside its waters or in place of one, and the bond breaks afterwards", "lowest_path_found": [{"point": "the reactants' complex", "molecules": "Zr₂H₁₅O₁₁⁺ + 2 F⁻", "free_energy_at_25_C_kJ_per_mol": {"ωB97M-V": -83.6, "PBE0-D3(BJ)": -57.0, "r²SCAN-D4": -82.9, "LC-ωPBE-D3(BJ)": -80.3, "ωB97M-V in C-PCM": -132.1}, "energy_without_thermal_terms_by_ωB97M-V_kJ_per_mol": -182.1, "centre": "Zr6", "centre's_charge": 1.72, "centre's_neighbours": [{"atoms": "Zr6–O5", "group": "OH(Zr), which leaves", "length_ang": 2.201, "bond_order": 0.42, "charge": -0.82, "hydrogen_bonds_accepted": 0}, {"atoms": "Zr6–O7", "group": "OH", "length_ang": 2.018, "bond_order": 0.83, "charge": -0.87, "hydrogen_bonds_accepted": 0, "angle_from_the_leaving_atom": 90}, {"atoms": "Zr6–O8", "group": "OH₂", "length_ang": 2.289, "bond_order": 0.34, "charge": -0.77, "hydrogen_bonds_accepted": 0, "angle_from_the_leaving_atom": 81}, {"atoms": "Zr6–O9", "group": "OH", "length_ang": 2.018, "bond_order": 0.83, "charge": -0.87, "hydrogen_bonds_accepted": 0, "angle_from_the_leaving_atom": 164}, {"atoms": "Zr6–O13", "group": "OH", "length_ang": 2.009, "bond_order": 0.85, "charge": -0.86, "hydrogen_bonds_accepted": 0, "angle_from_the_leaving_atom": 93}, {"atoms": "Zr6–O15", "group": "OH₂", "length_ang": 2.281, "bond_order": 0.34, "charge": -0.75, "hydrogen_bonds_accepted": 0, "angle_from_the_leaving_atom": 82}]}, {"point": "saddle 1", "what": "Between the two ends of its descents, Zr6–F11 forms.", "unstable_mode_per_cm": "67i", "that_mode_mostly_changes": ["Zr6–F11"], "free_energy_at_25_C_kJ_per_mol": {"ωB97M-V": -58.8, "PBE0-D3(BJ)": -24.4, "r²SCAN-D4": -58.6, "LC-ωPBE-D3(BJ)": -48.0, "ωB97M-V in C-PCM": -110.5}, "energy_without_thermal_terms_by_ωB97M-V_kJ_per_mol": -169.9, "centre": "Zr6", "centre's_charge": 1.73, "centre's_neighbours": [{"atoms": "Zr6–O5", "group": "OH(Zr), which leaves", "length_ang": 2.18, "bond_order": 0.47, "charge": -0.83, "hydrogen_bonds_accepted": 0}, {"atoms": "Zr6–O7", "group": "OH", "length_ang": 2.032, "bond_order": 0.81, "charge": -0.88, "hydrogen_bonds_accepted": 0, "angle_from_the_leaving_atom": 98}, {"atoms": "Zr6–O8", "group": "OH", "length_ang": 2.019, "bond_order": 0.82, "charge": -0.88, "hydrogen_bonds_accepted": 0, "angle_from_the_leaving_atom": 154}, {"atoms": "Zr6–O9", "group": "OH₂", "length_ang": 2.459, "bond_order": 0.24, "charge": -0.77, "hydrogen_bonds_accepted": 0, "angle_from_the_leaving_atom": 78}, {"atoms": "Zr6–F11", "group": "F", "length_ang": 2.665, "bond_order": 0.16, "charge": -0.69, "hydrogen_bonds_accepted": 2, "angle_from_the_leaving_atom": 78}, {"atoms": "Zr6–O13", "group": "OH", "length_ang": 2.028, "bond_order": 0.82, "charge": -0.87, "hydrogen_bonds_accepted": 0, "angle_from_the_leaving_atom": 97}, {"atoms": "Zr6–O15", "group": "OH₂", "length_ang": 2.371, "bond_order": 0.28, "charge": -0.75, "hydrogen_bonds_accepted": 0, "angle_from_the_leaving_atom": 85}]}, {"point": "intermediate 1", "what": "an intermediate with the bond whole, and a new group other than water on the metal", "molecules": "Zr₂H₁₃O₁₀F + F⁻ + H₂O", "free_energy_at_25_C_kJ_per_mol": {"ωB97M-V": -118.8, "PBE0-D3(BJ)": -89.4, "r²SCAN-D4": -117.3, "LC-ωPBE-D3(BJ)": -112.0, "ωB97M-V in C-PCM": -171.0}, "energy_without_thermal_terms_by_ωB97M-V_kJ_per_mol": -220.1, "centre": "Zr6", "centre's_charge": 1.74, "centre's_neighbours": [{"atoms": "Zr6–O5", "group": "OH(Zr), which leaves", "length_ang": 2.221, "bond_order": 0.4, "charge": -0.82, "hydrogen_bonds_accepted": 0}, {"atoms": "Zr6–O7", "group": "OH", "length_ang": 2.006, "bond_order": 0.85, "charge": -0.89, "hydrogen_bonds_accepted": 0, "angle_from_the_leaving_atom": 85}, {"atoms": "Zr6–O8", "group": "OH", "length_ang": 2.084, "bond_order": 0.64, "charge": -0.87, "hydrogen_bonds_accepted": 1, "angle_from_the_leaving_atom": 93}, {"atoms": "Zr6–O9", "group": "OH", "length_ang": 2.034, "bond_order": 0.8, "charge": -0.89, "hydrogen_bonds_accepted": 0, "angle_from_the_leaving_atom": 172}, {"atoms": "Zr6–F11", "group": "F", "length_ang": 2.037, "bond_order": 0.59, "charge": -0.63, "hydrogen_bonds_accepted": 0, "angle_from_the_leaving_atom": 84}, {"atoms": "Zr6–O15", "group": "OH₂", "length_ang": 2.328, "bond_order": 0.3, "charge": -0.75, "hydrogen_bonds_accepted": 0, "angle_from_the_leaving_atom": 80}]}, {"point": "saddle 2", "what": "Between the two ends of its descents, Zr6–F10 forms and Zr6–O15 breaks.", "unstable_mode_per_cm": "87i", "that_mode_mostly_changes": ["Zr6–F10"], "free_energy_at_25_C_kJ_per_mol": {"ωB97M-V": -90.8, "PBE0-D3(BJ)": -60.1, "r²SCAN-D4": -91.8, "LC-ωPBE-D3(BJ)": -83.6, "ωB97M-V in C-PCM": -149.0}, "energy_without_thermal_terms_by_ωB97M-V_kJ_per_mol": -192.3, "centre": "Zr6", "centre's_charge": 1.75, "centre's_neighbours": [{"atoms": "Zr6–O5", "group": "OH(Zr), which leaves", "length_ang": 2.196, "bond_order": 0.44, "charge": -0.85, "hydrogen_bonds_accepted": 0}, {"atoms": "Zr6–O7", "group": "OH", "length_ang": 2.024, "bond_order": 0.8, "charge": -0.88, "hydrogen_bonds_accepted": 0, "angle_from_the_leaving_atom": 91}, {"atoms": "Zr6–O8", "group": "OH", "length_ang": 2.063, "bond_order": 0.7, "charge": -0.82, "hydrogen_bonds_accepted": 1, "angle_from_the_leaving_atom": 80}, {"atoms": "Zr6–O9", "group": "OH", "length_ang": 2.077, "bond_order": 0.64, "charge": -0.86, "hydrogen_bonds_accepted": 1, "angle_from_the_leaving_atom": 86}, {"atoms": "Zr6–F10", "group": "F", "length_ang": 2.881, "bond_order": 0.09, "charge": -0.7, "hydrogen_bonds_accepted": 3, "angle_from_the_leaving_atom": 61}, {"atoms": "Zr6–F11", "group": "F", "length_ang": 2.024, "bond_order": 0.63, "charge": -0.61, "hydrogen_bonds_accepted": 0, "angle_from_the_leaving_atom": 163}, {"atoms": "Zr6–O15", "group": "OH₂", "length_ang": 2.383, "bond_order": 0.27, "charge": -0.75, "hydrogen_bonds_accepted": 0, "angle_from_the_leaving_atom": 116}]}, {"point": "intermediate 2", "what": "an intermediate with the bond whole, and a new group other than water on the metal", "molecules": "Zr₂H₁₁O₉F₂⁻ + 2 H₂O", "free_energy_at_25_C_kJ_per_mol": {"ωB97M-V": -151.1, "PBE0-D3(BJ)": -116.3, "r²SCAN-D4": -142.9, "LC-ωPBE-D3(BJ)": -145.3, "ωB97M-V in C-PCM": -201.5}, "energy_without_thermal_terms_by_ωB97M-V_kJ_per_mol": -246.2, "centre": "Zr6", "centre's_charge": 1.81, "centre's_neighbours": [{"atoms": "Zr6–O5", "group": "OH(Zr), which leaves", "length_ang": 2.156, "bond_order": 0.48, "charge": -0.83, "hydrogen_bonds_accepted": 0}, {"atoms": "Zr6–O7", "group": "OH", "length_ang": 2.0, "bond_order": 0.86, "charge": -0.86, "hydrogen_bonds_accepted": 0, "angle_from_the_leaving_atom": 95}, {"atoms": "Zr6–O8", "group": "OH₂", "length_ang": 2.316, "bond_order": 0.3, "charge": -0.75, "hydrogen_bonds_accepted": 0, "angle_from_the_leaving_atom": 83}, {"atoms": "Zr6–O9", "group": "OH", "length_ang": 2.085, "bond_order": 0.61, "charge": -0.85, "hydrogen_bonds_accepted": 2, "angle_from_the_leaving_atom": 85}, {"atoms": "Zr6–F10", "group": "F", "length_ang": 2.008, "bond_order": 0.65, "charge": -0.6, "hydrogen_bonds_accepted": 0, "angle_from_the_leaving_atom": 166}, {"atoms": "Zr6–F11", "group": "F", "length_ang": 2.045, "bond_order": 0.57, "charge": -0.6, "hydrogen_bonds_accepted": 1, "angle_from_the_leaving_atom": 89}]}, {"point": "saddle 3", "what": "Between the two ends of its descents, Zr6–O15 forms and Zr6–O5 breaks.", "unstable_mode_per_cm": "75i", "that_mode_mostly_changes": ["O5–Zr6"], "free_energy_at_25_C_kJ_per_mol": {"ωB97M-V": -93.5, "PBE0-D3(BJ)": -62.7, "r²SCAN-D4": -94.3, "LC-ωPBE-D3(BJ)": -86.9, "ωB97M-V in C-PCM": -156.3}, "energy_without_thermal_terms_by_ωB97M-V_kJ_per_mol": -190.0, "centre": "Zr6", "centre's_charge": 1.78, "centre's_neighbours": [{"atoms": "Zr6–O5", "group": "OH(Zr), which leaves", "length_ang": 3.035, "bond_order": 0.08, "charge": -0.85, "hydrogen_bonds_accepted": 1}, {"atoms": "Zr6–O7", "group": "OH", "length_ang": 2.114, "bond_order": 0.58, "charge": -0.87, "hydrogen_bonds_accepted": 1, "angle_from_the_leaving_atom": 79}, {"atoms": "Zr6–O8", "group": "OH", "length_ang": 2.108, "bond_order": 0.6, "charge": -0.87, "hydrogen_bonds_accepted": 1, "angle_from_the_leaving_atom": 69}, {"atoms": "Zr6–O9", "group": "OH", "length_ang": 2.03, "bond_order": 0.78, "charge": -0.9, "hydrogen_bonds_accepted": 0, "angle_from_the_leaving_atom": 76}, {"atoms": "Zr6–F10", "group": "F", "length_ang": 2.016, "bond_order": 0.65, "charge": -0.6, "hydrogen_bonds_accepted": 0, "angle_from_the_leaving_atom": 147}, {"atoms": "Zr6–F11", "group": "F", "length_ang": 2.034, "bond_order": 0.6, "charge": -0.63, "hydrogen_bonds_accepted": 0, "angle_from_the_leaving_atom": 132}, {"atoms": "Zr6–O15", "group": "OH₂", "length_ang": 2.378, "bond_order": 0.27, "charge": -0.76, "hydrogen_bonds_accepted": 0, "angle_from_the_leaving_atom": 54}]}, {"point": "the products' complex", "molecules": "ZrH₈O₆ + ZrH₅O₄F₂⁻ + H₂O", "free_energy_at_25_C_kJ_per_mol": {"ωB97M-V": -132.2, "PBE0-D3(BJ)": -102.4, "r²SCAN-D4": -130.3, "LC-ωPBE-D3(BJ)": -127.6, "ωB97M-V in C-PCM": -200.5}, "energy_without_thermal_terms_by_ωB97M-V_kJ_per_mol": -217.8, "centre": "Zr6", "centre's_charge": 1.77, "centre's_neighbours": [{"atoms": "Zr6–O5", "group": "OH(Zr), which leaves", "length_ang": 6.372, "bond_order": 0, "charge": -0.88, "hydrogen_bonds_accepted": 0}, {"atoms": "Zr6–O7", "group": "OH", "length_ang": 2.024, "bond_order": 0.81, "charge": -0.89, "hydrogen_bonds_accepted": 0}, {"atoms": "Zr6–O8", "group": "OH", "length_ang": 2.092, "bond_order": 0.62, "charge": -0.87, "hydrogen_bonds_accepted": 1}, {"atoms": "Zr6–O9", "group": "OH", "length_ang": 2.099, "bond_order": 0.6, "charge": -0.87, "hydrogen_bonds_accepted": 1}, {"atoms": "Zr6–F10", "group": "F", "length_ang": 2.033, "bond_order": 0.59, "charge": -0.63, "hydrogen_bonds_accepted": 0}, {"atoms": "Zr6–F11", "group": "F", "length_ang": 2.036, "bond_order": 0.6, "charge": -0.63, "hydrogen_bonds_accepted": 0}, {"atoms": "Zr6–O15", "group": "OH₂", "length_ang": 2.274, "bond_order": 0.34, "charge": -0.74, "hydrogen_bonds_accepted": 0}]}], "barrier": {"at_25_C_kJ_per_mol": {"ωB97M-V": 57.6, "PBE0-D3(BJ)": 53.6, "r²SCAN-D4": 48.6, "LC-ωPBE-D3(BJ)": 58.4, "ωB97M-V in C-PCM": 45.1}, "range_over_the_methods_kJ_per_mol": 13.3, "that_range_as_percent_of_ωB97M-V's_barrier": 23, "by_ωB97M-V_it_runs": "from intermediate 2 to saddle 3", "its_parts_by_ωB97M-V_kJ_per_mol": {"energy_in_a_vacuum": 72.1, "the_continuum": -16.0, "zero_point_energy": -1.4, "thermal_enthalpy": -3.3, "minus_T_times_entropy": 6.1}, "the_same_rise_by_the_structures'_B3LYP-D4_kJ_per_mol": 58.5}, "rates": [{"celsius": 25, "barrier_by_ωB97M-V_kJ_per_mol": 57.6, "log10_of_the_rate_per_second_with_1_mol_per_L_of_etchant": {"ωB97M-V": 2.7, "PBE0-D3(BJ)": 3.4, "r²SCAN-D4": 4.3, "LC-ωPBE-D3(BJ)": 2.6, "ωB97M-V in C-PCM": 4.9}}, {"celsius": 80, "barrier_by_ωB97M-V_kJ_per_mol": 58.6, "log10_of_the_rate_per_second_with_1_mol_per_L_of_etchant": {"ωB97M-V": 4.2, "PBE0-D3(BJ)": 4.8, "r²SCAN-D4": 5.5, "LC-ωPBE-D3(BJ)": 4.1, "ωB97M-V in C-PCM": 6.0}}], "other_minima": [{"point": "intermediate 3", "what": "an intermediate with the bond whole, and a new group other than water on the metal", "molecules": "Zr₂H₁₁O₉F₂⁻ + 2 H₂O", "free_energy_at_25_C_kJ_per_mol": {"ωB97M-V": -133.2, "PBE0-D3(BJ)": -105.6, "r²SCAN-D4": -132.0, "LC-ωPBE-D3(BJ)": -125.5, "ωB97M-V in C-PCM": -200.8}, "energy_without_thermal_terms_by_ωB97M-V_kJ_per_mol": -233.8, "centre": "Zr6", "centre's_charge": 1.75, "centre's_neighbours": [{"atoms": "Zr6–O5", "group": "O(Zr), which leaves", "length_ang": 1.988, "bond_order": 0.87, "charge": -0.86, "hydrogen_bonds_accepted": 0}, {"atoms": "Zr6–O7", "group": "OH", "length_ang": 2.051, "bond_order": 0.72, "charge": -0.84, "hydrogen_bonds_accepted": 1, "angle_from_the_leaving_atom": 98}, {"atoms": "Zr6–O8", "group": "OH₂", "length_ang": 2.348, "bond_order": 0.29, "charge": -0.74, "hydrogen_bonds_accepted": 0, "angle_from_the_leaving_atom": 86}, {"atoms": "Zr6–O9", "group": "OH", "length_ang": 2.141, "bond_order": 0.53, "charge": -0.87, "hydrogen_bonds_accepted": 2, "angle_from_the_leaving_atom": 87}, {"atoms": "Zr6–F10", "group": "F", "length_ang": 2.063, "bond_order": 0.54, "charge": -0.66, "hydrogen_bonds_accepted": 0, "angle_from_the_leaving_atom": 167}, {"atoms": "Zr6–F11", "group": "F", "length_ang": 2.036, "bond_order": 0.6, "charge": -0.63, "hydrogen_bonds_accepted": 0, "angle_from_the_leaving_atom": 96}]}], "ways_into_side_wells": [{"from": "intermediate 2", "to": "intermediate 3", "point": "saddle 4", "what": "Between the two ends of its descents, H26 moves from O5 to O13 and H28 moves from O13 to O14.", "unstable_mode_per_cm": "358i", "that_mode_mostly_changes": ["O13–H26", "O5–H26", "O13–H28"], "free_energy_at_25_C_kJ_per_mol": {"ωB97M-V": -112.7, "PBE0-D3(BJ)": -89.2, "r²SCAN-D4": -119.6, "LC-ωPBE-D3(BJ)": -111.3, "ωB97M-V in C-PCM": -166.6}, "energy_without_thermal_terms_by_ωB97M-V_kJ_per_mol": -201.7, "centre": "Zr6", "centre's_charge": 1.78, "centre's_neighbours": [{"atoms": "Zr6–O5", "group": "OH(Zr), which leaves", "length_ang": 2.101, "bond_order": 0.57, "charge": -0.85, "hydrogen_bonds_accepted": 0}, {"atoms": "Zr6–O7", "group": "OH", "length_ang": 2.01, "bond_order": 0.84, "charge": -0.87, "hydrogen_bonds_accepted": 0, "angle_from_the_leaving_atom": 92}, {"atoms": "Zr6–O8", "group": "OH₂", "length_ang": 2.326, "bond_order": 0.3, "charge": -0.74, "hydrogen_bonds_accepted": 0, "angle_from_the_leaving_atom": 88}, {"atoms": "Zr6–O9", "group": "OH", "length_ang": 2.084, "bond_order": 0.64, "charge": -0.87, "hydrogen_bonds_accepted": 1, "angle_from_the_leaving_atom": 88}, {"atoms": "Zr6–F10", "group": "F", "length_ang": 2.025, "bond_order": 0.63, "charge": -0.61, "hydrogen_bonds_accepted": 0, "angle_from_the_leaving_atom": 173}, {"atoms": "Zr6–F11", "group": "F", "length_ang": 2.054, "bond_order": 0.54, "charge": -0.61, "hydrogen_bonds_accepted": 1, "angle_from_the_leaving_atom": 89}], "other_changing_bonds": [{"atoms": "O5–H26", "length_ang": 1.103, "bond_order": 0.53}, {"atoms": "O13–H26", "length_ang": 1.367, "bond_order": 0.3}, {"atoms": "O13–H28", "length_ang": 1.408, "bond_order": 0.28}, {"atoms": "O14–H28", "length_ang": 1.076, "bond_order": 0.57}]}], "net_reaction": {"about": "That bond's reaction with the neutral reagent, between separate molecules in the continuum with no explicit water, each at 1 mol/L but for water, which is pure. Against eight measured equilibria, ωB97M-V's net reactions are 28 kJ/mol (109%) too favourable for the four in which HF replaces a borate's OH, and 6 (47%) off on average for the rest. Against the NBS tables (Wagman et al., J. Phys. Chem. Ref. Data 11, Suppl. 2, 1982), ωB97M-V in SMD hydrates a lone HF 14 kJ/mol (43%) too weakly, and a water 4 kJ/mol (16%) too strongly, which by itself makes the side with HF too high.", "smiles": "F + [OH][Zr]([OH])([OH])[O][Zr]([OH])([OH])[OH] >> [OH][Zr]([OH])([OH])[F] + [OH][Zr]([OH])([OH])[OH]", "free_energy_at_25_C_kJ_per_mol": {"ωB97M-V": -51.7, "PBE0-D3(BJ)": -47.3, "r²SCAN-D4": -50.2, "LC-ωPBE-D3(BJ)": -54.2, "CCSD(T)": -39.8, "ωB97M-V in C-PCM": -50.4}, "energy_without_thermal_terms_by_ωB97M-V_kJ_per_mol": -27.8}, "other_saddles_or_held_points": {"about": "These are the structures' own B3LYP-D4 energies, with no thermal terms, above the reactants' complex. None is on the paths above.", "list": [{"between": ["the products' complex", "an intermediate with the bond whole, and a new group other than water on the metal"], "is_a_saddle": true, "energy_kJ_per_mol": 0.7, "changing_bonds_ang": ["O–Zr 3.08"]}, {"between": ["intermediate 2", "an intermediate with the bond whole, and a new group other than water on the metal"], "is_a_saddle": true, "energy_kJ_per_mol": 2.0, "changing_bonds_ang": ["O–H 1.54", "O–H 1.25", "O–H 1.03", "O–H 1.18"]}, {"between": ["intermediate 3", "an intermediate with the bond whole, and a new group other than water on the metal"], "is_a_saddle": true, "energy_kJ_per_mol": 7.8, "changing_bonds_ang": ["Zr–F 2.67", "Zr–O 2.53"]}, {"between": ["the products' complex", "intermediate 1"], "is_a_saddle": true, "energy_kJ_per_mol": 17.1, "changing_bonds_ang": ["O–Zr 3.22"]}, {"between": ["intermediate 1", "an intermediate with the bond whole, and a new group other than water on the metal"], "is_a_saddle": true, "energy_kJ_per_mol": 19.2, "changing_bonds_ang": ["O–H 1.09", "O–H 1.38", "O–H 1.39", "O–H 1.09"]}, {"between": ["the reactants' complex", "an intermediate with the bond whole, and a new group other than water on the metal"], "is_a_saddle": true, "energy_kJ_per_mol": 43.6, "changing_bonds_ang": ["Zr–F 3.02"]}]}, "starts_in_the_search": 9266, "series": ["M(OH)₃–OM(OH)₃, in which what changes is the element M", "Zr(OH)₃–OZr(OH)₃ with each etchant"], "structures_ang": {"the separate cluster": ["O -2.193 0.197 0.410", "Zr -0.830 1.626 0.613", "O -0.705 2.315 2.484", "O -1.152 3.175 -0.607", "O 0.803 0.642 0.095", "Zr 1.154 -1.198 -0.498", "O -0.678 -2.026 -0.481", "O 2.355 -2.143 0.782", "O 2.017 -1.304 -2.283", "H -1.859 -0.671 0.086", "H -0.730 1.782 3.292", "H -1.416 3.128 -1.537", "H -1.011 -2.685 -1.108", "H 2.250 -2.194 1.743", "H 1.997 -0.644 -2.992"], "the reactants' complex": ["O 2.134 1.058 1.080", "Zr 1.194 1.489 -0.694", "O 1.484 3.442 -1.013", "O 2.670 0.977 -1.970", "O 0.434 -0.524 -0.859", "Zr -0.181 -2.221 0.400", "O 1.666 -3.012 0.215", "O -2.082 -0.957 0.569", "O -0.831 -3.374 1.923", "F -2.576 0.473 -1.464", "F -1.533 0.637 2.558", "O -0.454 2.102 0.814", "O -1.101 -3.139 -1.133", "O -0.565 1.703 -2.099", "O 0.517 -0.818 2.057", "H 3.052 0.750 1.048", "H -1.443 1.188 -1.845", "H 2.886 0.050 -2.148", "H -2.289 -0.386 -0.243", "H -2.032 -0.333 1.343", "H -0.781 -3.227 2.877", "H -0.240 -0.266 2.411", "H -1.157 2.650 0.436", "H -0.816 2.603 -2.352", "H -1.987 -2.990 -1.490", "H 2.380 -2.656 -0.332", "H -0.892 1.532 1.529", "H 0.180 -0.744 -1.769", "H 1.169 4.138 -1.603", "H 1.196 -0.148 1.754"], "saddle 1": ["O 2.405 1.010 0.778", "Zr 1.150 1.607 -0.732", "O 1.444 3.586 -0.766", "O 2.330 1.103 -2.268", "O 0.067 -0.260 -0.695", "Zr -0.279 -1.967 0.616", "O 1.568 -2.800 0.467", "O -1.081 -2.896 2.220", "O -2.573 -1.283 0.053", "F -2.111 0.055 -2.141", "F -1.434 0.024 1.960", "O -0.383 2.035 0.913", "O -0.844 -3.266 -0.835", "O -0.636 2.078 -2.131", "O 1.049 -0.769 2.173", "H 3.306 0.717 0.578", "H -1.335 1.343 -2.197", "H 2.503 0.226 -2.638", "H -2.540 -0.779 -0.807", "H -1.559 -2.486 2.954", "H -2.603 -0.595 0.753", "H 0.353 -0.226 2.591", "H -0.840 1.246 1.369", "H -1.105 2.907 -1.952", "H -0.250 -3.900 -1.262", "H 1.786 -3.453 -0.214", "H -0.201 2.705 1.588", "H -0.697 -0.220 -1.328", "H 0.878 4.368 -0.736", "H 1.634 -0.108 1.691"], "intermediate 1": ["O 0.762 0.948 2.148", "Zr 1.791 1.078 0.094", "O 1.944 3.093 0.090", "O 3.463 0.746 1.147", "O -0.300 1.219 -0.388", "Zr -1.573 0.081 -1.808", "O -0.143 0.481 -3.158", "O -0.731 -1.742 -1.247", "O -2.963 -0.795 -3.007", "F -1.311 -0.494 2.271", "F -2.732 1.756 -1.798", "O 2.355 0.749 -1.833", "O 0.552 -2.317 2.436", "O 1.420 -1.182 0.113", "O -2.720 -0.310 0.179", "H 1.322 0.688 2.895", "H 1.238 -1.607 0.990", "H 3.712 0.428 2.024", "H 0.765 0.643 -2.816", "H -1.222 -2.367 -0.695", "H -3.782 -0.400 -3.333", "H -3.427 0.322 0.380", "H 2.774 -0.078 -2.110", "H 0.620 -1.440 -0.450", "H -0.830 1.710 0.257", "H -0.089 0.402 2.216", "H 0.213 -3.207 2.254", "H -0.243 -1.719 2.413", "H 1.297 3.702 -0.290", "H -2.161 -0.389 1.024"], "saddle 2": ["O 1.781 1.506 -1.852", "Zr 1.155 1.974 -0.018", "O 0.312 3.751 -0.451", "O 2.830 2.720 0.861", "O -0.588 0.711 -0.258", "Zr -1.546 -1.079 0.577", "O -3.343 -0.522 -0.167", "O -1.428 0.082 2.279", "O 0.336 -1.954 0.506", "F -1.033 -0.948 -2.254", "F -2.277 -2.461 1.863", "O 2.050 -0.033 0.714", "O 1.480 -1.091 -2.848", "O 0.226 2.007 2.077", "O -1.885 -2.881 -0.944", "H -2.819 -3.099 -1.089", "H 0.840 2.039 2.826", "H 3.455 2.249 1.429", "H -0.668 0.456 -1.204", "H -1.679 -0.278 3.141", "H 0.599 -2.688 -0.066", "H -1.607 -2.306 -1.718", "H 1.427 -0.834 0.647", "H -0.437 1.251 2.259", "H 1.891 -1.668 -2.187", "H -3.769 -0.783 -0.994", "H 2.455 -0.062 1.594", "H 0.507 -1.093 -2.621", "H -0.017 4.423 0.161", "H 1.752 0.612 -2.263"], "intermediate 2": ["O 2.061 -0.408 -2.604", "Zr 0.197 -0.338 -1.839", "O -1.913 -0.233 -0.823", "O -0.842 -0.064 -3.544", "O 0.830 -0.460 0.267", "Zr 0.213 0.214 2.219", "O 1.049 -1.323 3.188", "O -0.578 2.026 1.013", "O -1.612 -0.681 1.752", "F -0.589 1.197 3.775", "F 1.911 1.347 2.342", "O 0.258 1.754 -1.393", "O 2.630 2.459 -0.127", "O -0.059 -2.395 -1.699", "O -1.117 -3.246 0.700", "H 2.675 0.338 -2.645", "H -1.884 -0.398 0.170", "H -1.789 0.056 -3.694", "H 0.740 -2.238 3.240", "H -0.314 2.895 1.352", "H -2.416 -0.540 2.272", "H -0.729 -2.972 -0.168", "H -0.105 2.383 -2.033", "H -0.505 -2.874 -2.412", "H 1.818 2.235 -0.641", "H 1.597 -1.050 0.339", "H -0.284 1.997 0.033", "H 2.447 2.091 0.759", "H -2.361 0.619 -0.936", "H -1.326 -2.393 1.138"], "saddle 3": ["O 1.530 2.832 0.662", "Zr 1.814 0.932 -0.049", "O 1.016 0.011 1.897", "O 2.517 1.418 -1.879", "O -0.234 0.803 -0.482", "Zr -2.177 -1.522 -0.309", "O -0.420 -2.525 -0.923", "O -1.143 -1.259 1.509", "O -3.365 0.114 -0.134", "F -3.312 -2.697 0.873", "F -3.158 -2.574 -1.748", "O 1.774 -1.245 -0.741", "O 3.595 0.542 0.847", "O -1.139 3.035 1.160", "O -1.634 -0.288 -2.268", "H 2.159 3.289 1.239", "H 0.144 -0.527 1.780", "H 2.821 0.825 -2.579", "H 0.890 -1.775 -0.800", "H -1.405 -1.811 2.258", "H -3.371 0.899 -0.697", "H -1.112 -0.799 -2.905", "H 2.440 -1.840 -0.368", "H -0.151 3.057 1.079", "H 3.799 0.101 1.682", "H -1.308 2.682 2.046", "H -0.789 1.439 0.009", "H -0.427 -2.876 -1.826", "H 1.620 -0.531 2.425", "H -0.975 0.291 -1.758"], "the products' complex": ["O -0.142 1.920 -0.883", "Zr 0.257 0.112 -2.199", "O -1.152 -0.842 -0.690", "O 1.709 0.997 -3.309", "O -1.248 0.908 -3.286", "Zr -0.096 0.635 2.975", "O -1.401 1.744 4.054", "O -1.633 0.084 1.668", "O 0.571 2.032 1.557", "F -0.184 -1.055 4.100", "F 1.461 1.256 4.130", "O 0.269 -1.764 -3.043", "O 1.691 -0.278 -0.706", "O -0.510 -3.488 -1.127", "O 1.182 -0.774 1.728", "H -0.976 2.404 -0.973", "H -1.039 -1.818 -0.617", "H 2.654 0.927 -3.115", "H -0.155 -1.942 -3.895", "H -2.533 0.430 1.734", "H 1.448 2.433 1.634", "H 1.392 -0.586 0.734", "H -2.357 1.809 3.929", "H -0.146 -2.980 -1.901", "H 2.565 0.131 -0.764", "H 0.268 -3.772 -0.623", "H -1.784 1.711 -3.290", "H 1.085 -1.732 1.834", "H -1.342 -0.474 0.240", "H 0.146 1.974 0.104"], "intermediate 3": ["O -1.071 -1.250 3.231", "Zr -0.336 -1.291 1.312", "O -1.115 0.923 1.348", "O -2.112 -1.851 0.423", "O 0.565 -0.598 -0.335", "Zr 0.757 0.664 -1.860", "O 2.113 1.937 -0.993", "O -0.690 -0.770 -3.027", "O -1.001 1.646 -1.134", "F 0.523 1.840 -3.538", "F 2.161 -0.410 -2.870", "O 0.533 -3.130 1.376", "O -2.882 -0.287 -1.619", "O 1.505 -0.382 2.385", "O 3.275 1.215 1.266", "H -1.116 -0.552 3.897", "H -1.139 1.311 0.412", "H -2.833 -2.221 0.952", "H 2.531 2.672 -1.462", "H -0.796 -0.604 -3.976", "H -1.228 2.532 -1.450", "H 4.076 0.722 1.032", "H 0.428 -3.751 2.110", "H 1.416 -0.104 3.308", "H -2.679 -0.893 -0.854", "H -2.359 0.526 -1.404", "H -1.605 -0.705 -2.620", "H 2.182 0.224 1.954", "H -1.982 1.081 1.747", "H 2.878 1.506 0.392"], "saddle 4": ["O 2.042 0.028 -1.896", "Zr 0.020 0.019 -1.629", "O -2.212 -0.136 -1.071", "O -0.646 -0.102 -3.525", "O 0.121 -0.472 0.422", "Zr -0.465 0.466 2.208", "O -0.587 -1.286 3.186", "O -0.149 2.515 1.154", "O -2.378 0.621 1.398", "F -1.022 1.579 3.805", "F 1.510 0.831 2.637", "O -0.070 2.052 -1.386", "O 0.883 -2.808 0.518", "O 0.013 -2.251 -1.715", "O 3.208 1.081 0.444", "H 2.554 -0.768 -2.094", "H -2.381 0.182 -0.118", "H -1.330 -0.630 -3.955", "H -0.152 -2.109 2.921", "H 0.664 2.979 1.406", "H -2.963 1.372 1.569", "H 2.578 0.956 1.181", "H -0.585 2.662 -1.933", "H 0.427 -2.698 -2.467", "H 0.251 -3.350 1.012", "H 0.472 -1.505 0.575", "H -0.117 2.422 0.145", "H 0.408 -2.651 -0.798", "H -2.859 0.301 -1.644", "H 2.766 0.701 -0.349"]}, "run_times": ["search by a learned potential (OrbMol-v2) plus a model of solvation (30 atoms): 1,001 s on 32 vCPUs (AMD EPYC).", "convergence of saddles, with the descents to their ends, by B3LYP-D4 in C-PCM water, in PySCF, 17 runs (30 atoms): 660 to 1,835 s each on 16 vCPUs (AMD EPYC, Intel Xeon).", "relaxation of the lowest candidates by B3LYP-D4 in C-PCM water, in PySCF, 13 runs (30 atoms): 133 to 978 s each on 16 vCPUs (AMD EPYC, Intel Xeon).", "search by a learned potential (OrbMol-v2) plus a model of solvation, 5 runs (15 to 30 atoms): 176 to 2,416 s each on 16 vCPUs (AMD EPYC, Intel Xeon).", "vibrations by B3LYP-D4 in C-PCM water, in PySCF, 10 runs (30 atoms): 949 to 1,373 s each on 32 vCPUs (AMD EPYC, Intel Xeon).", "def2-TZVPD single points in PySCF, in four functionals in SMD water, and in ωB97M-V also in C-PCM and a vacuum, 22 runs (30 atoms): 928 to 2,562 s each on 8 vCPUs (AMD EPYC, Intel Xeon).", "relaxation of the lowest candidates by B3LYP-D4 in C-PCM water, in PySCF (15 atoms): 233 s on 8 vCPUs (AMD EPYC).", "vibrations by B3LYP-D4 in C-PCM water, in PySCF (15 atoms): 340 s on 16 vCPUs (AMD EPYC).", "relaxation of the lowest candidates by B3LYP-D4 in C-PCM water, in PySCF, 5 runs (2 to 15 atoms): 12 to 178 s each on 4 vCPUs (AMD EPYC, Intel Xeon).", "vibrations by B3LYP-D4 in C-PCM water, in PySCF, 5 runs (2 to 15 atoms): 7 to 337 s each on 4 vCPUs (AMD EPYC, Intel Xeon).", "def2-TZVPD single points in PySCF, in four functionals in SMD water, and in ωB97M-V also in C-PCM and a vacuum, 6 runs (2 to 15 atoms): 11 to 511 s each on 4 vCPUs (AMD EPYC).", "search by a learned potential (OrbMol-v2) plus a model of solvation, 3 runs (2 to 9 atoms): 11 to 240 s each on 4 vCPUs (AMD EPYC)."]}